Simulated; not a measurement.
{"formula": "Ba3Nb2S7", "space_group": "I4/mmm", "property": "optical response and colour of a metal", "method": {"name": "r²SCAN+rVV10", "program": "dft", "known_error": "In our tests on 21 metals, its reflectance near 633 nm missed the measured one by 4 percentage points in the median, but by 19 to 28 in copper, TiN and AuAl₂, and in an earlier test by 38 in VN."}, "notes": ["The spectrum is that of independent particles, without local fields or spin–orbit coupling. The free electrons' damping isn't calculated, but taken as 0.1 eV. The transitions between bands are smeared by 0.1 eV, and their lifetimes, which would smooth peaks and dips, are left out.", "A reflectance is a flat surface's at normal incidence, and the colour is that of its mirror reflection in daylight. They and ε are means over polarisations. The film is free-standing and has that mean ε, and the sunlight is AM1.5G. The sphere is far smaller than the wavelength, and a value for a range is a mean over photon energy.", "The lowest plasmon is taken as the first energy at which ε₁ rises through zero with an ε₂ under 2, or under 5 if that zero is sharp. The strongest peak of energy loss can lie far higher."], "caution": "Some of these results are doubtful; see the notes after them.", "values": {"unscreened_plasma_energy_of_free_electrons_eV": 2.98, "least_unscreened_plasma_energy_over_polarisations_eV": 0.4, "polarisation_of_plasmon_and_onset": "across c", "lowest_plasmon_eV": 1.22, "interband_onset_eV": null, "width_of_clear_window_above_plasmon_eV": 0.38, "reflectance_percent": {"450 nm": 34, "550 nm": 27, "633 nm": 23, "650 nm": 22}, "permittivity_at_633_nm": {"ε1": 7.1, "ε2": 2.7}, "interband_ε2": {"0.5 eV": 0.82, "0.75 eV": 5.1, "1 eV": 15, "1.25 eV": 3.3, "1.5 eV": 0.53, "2 eV": 2.7, "3 eV": 9.8, "5 eV": 4.7}, "colour_CIELAB": {"L*": 59, "a*": -3, "b*": -11, "C*": 11}, "sunlight_absorbed_by_an_opaque_piece_percent": 63, "daylight_through_a_10_nm_film_percent": 61, "width_of_hyperbolic_range_eV": 0.55, "absorption_of_a_small_sphere_in_water_um2_per_um3": {"400 to 700 nm": 9.3, "700 to 1350 nm": 15}, "mean_interband_ε2_from_800_to_2500_nm": 5.7}, "structure": {"cell": {"a": 4.822, "c": 25.423}, "sites": [["Ba", "2a", 0, 0, 0], ["Ba", "4e", 0, 0, 0.1831], ["Nb", "4e", 0, 0, 0.4042], ["S", "2b", 0, 0, 0.5], ["S", "4e", 0, 0, 0.3042], ["S", "8g", 0, 0.5, 0.0956]], "relaxed_in": "r²SCAN+rVV10", "starting_structure": "a calculated one from the Alexandria database"}, "ground_state": {"method": "r²SCAN+rVV10", "program": "dft", "energy_above_hull_meV_per_atom": 16, "magnetic_order": "none"}, "notes_on_the_results": {"notes": ["The free electrons' plasma energy is 2.98 eV (3.6 across c and 0.4 along c). The plasmon is given for light polarised across c, where the crystal conducts best. With the transitions between bands, the lowest plasmon lies at 1.22 eV, where that polarisation's ε₁ rises through zero and ε₂, with the free electrons' part, is 0.86. By axis, the lowest plasmons are: 1.22 eV across c and 1.53 eV along c.", "Up to 8 eV, the mean ε₂ of the transitions between bands has local peaks of 15 at 1.0 eV, 9.8 at 3.0 eV and 8.5 at 5.7 eV. For light polarised across c, the ε₂ of the transitions between bands is already over 1 at 0.3 eV, the lowest energy that is looked at, so no onset is given. But it falls under 1 higher up. Counting only energies below 5 eV, it stays there longest from 0.43 eV, and that stretch ends at 1.60 eV. It stays under 1 from the plasmon up to 1.60 eV, which is a clear window of 0.38 eV.", "At 633 nm, depending on the polarisation, it reflects 24% across c and 21% along c, a contrast of 3 points.", "Between 0.5 and 5 eV, a small sphere of it in water absorbs with its most prominent peak at 1.06 eV, where its cross-section for each volume is 56 μm² per μm³ and ε is −3.4 + 1.4i for the polarisation that absorbs most. The sphere's plasmon needs ε₁ near −3.5 and a small ε₂.", "From 0.3 eV, the lowest energy that is looked at, to 0.85 eV the crystal is hyperbolic: ε₁ is negative for one polarisation and positive for another, and in both larger in size than ε₂. The loss matters least at 0.66 eV, where ε is −23 + 4.8i across c and 32 + 6.4i along c. Its upper end is set by the positive ε₁, and just beyond it ε is 34 + 34i along c. The next widest such range is from 1.27 to 1.51 eV.", "Along the direction that has next to no free electrons, ε₁ is negative near 1.4 eV, just above a strong transition between bands. Local fields would move that resonance up, and its lifetime, which the smearing here gives no far tail, would weaken it. So a contrast, a colour or a hyperbolic range that rests on it is unreliable."]}, "run_times": {"this_property": ["r²SCAN+rVV10 single point with independent-particle optics (12 atoms, 243 k-points, 107 empty bands): 46 min on 4 vCPUs (AMD EPYC)."]}}